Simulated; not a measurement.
{"material": "amorphous SiO₂/largely crystalline HfO₂ with an oxide layer of 50% Al and 50% Ti, at 3.6×10¹⁴ cations/cm²", "family": "thinner and thicker dipole layers between amorphous silica and largely crystalline hafnia", "design": {"dopant": "Al", "codopant": "Ti", "share": 50, "cations": 4}, "added_cations_1e14_per_cm2": {"Al": 1.81, "Ti": 1.81}, "method": "Learned potentials made this structure. NEP89 quenched the two films, and PET-MAD relaxed them, and then, with every mass set to 25 u, melted the middle of the stack at 5000 K, held it at 3200 K for 4.5 ps, cooled it to 1400 K in 9 ps and then to 100 K, and relaxed it. r²SCAN at 500 eV (PAW, Γ point, dipole correction) then relaxed it for up to 12 steps, towards 0.12 eV/Å. Atoms tagged 0 stayed where the potentials put them, and those tagged 2 moved as one body. The undoped stacks' and crystalline oxides' values were calculated beforehand in the DFT code, with the same PAW files. A threshold shift is the vacuum step of a blank, which is the same stack with a layer of HfO₂, less this stack's. The blank's layer has as many cations as this one. What HSE06 adds to the blank is taken from a blank with eight. No cell was tested for whether bonds still join the silica to the hafnia.", "check_against_measurements": "At this dose the method failed its check. With La, Al and Y, mean shifts from the blank were 0.165 V off, where predicting no shift gives 0.166, though the three came out in the measured order. From the stack with no layer, which wasn't the check's zero, they were 0.05 V off. The measured values were interpolated or scaled from other doses, and the other elements and quantities are unchecked at this one. Measured with Al alone, in other stacks: +40 mV for each 10¹⁴/cm² (Suarez-Segovia et al., IEEE Electron Device Letters), and +0.12 V for 0.56 nm of its oxide (Zheng et al., IEEE Transactions on Electron Devices, 2022). Measured with Ti alone, in other stacks: about +0.25 V for 1 nm of its oxide (Maeng et al., Applied Physics Letters 96, 082905, 2010).", "limits": "There is no silicon channel, gate metal or fixed charge, and the layer was put at the interface by hand. The potentials have no explicit long-range electrostatics. PET-MAD's energies favour large dipoles more than r²SCAN's do, so it probably exaggerates differences between layers. The slab's free faces can set its gap. The melt's height is fixed by an assumed volume for each oxide, which the added thickness mostly repeats.", "note": "This is one small glass. Its step scatters from glass to glass by 0.6 to 1.2 V, depending on the layer, so only the mean of many is a prediction. A state's shares are as the DFT code divides it among the atoms, and another division would give other shares.", "zero_of_the_shifts": "The blank only adds HfO₂ to HfO₂, which should shift nothing, yet its vacuum step lies 0.21 ± 0.05 V from that of the stack with no layer, for an unknown cause. So the zero of these shifts is unsure by about that much, and those from the blank were mostly more negative than the measured ones.", "threshold_shift_of_all_cells_V": {"mean": 0.027, "standard_error": 0.071, "cells": 127, "mean_from_the_stack_with_no_layer": 0.244}, "r2SCAN": {"vacuum_step_hafnia_less_silica_eV": -0.986, "slab_gap_eV": 3.783, "highest_filled_state_shares": {"Si": 0.0, "O": 0.95, "Hf": 0.05, "Al": 0.0, "Ti": 0.0}, "lowest_empty_state_shares": {"Si": 0.0, "O": 0.19, "Hf": 0.03, "Al": 0.0, "Ti": 0.77}, "threshold_shift_V": 0.298, "largest_force_left_eV_per_angstrom": 0.076, "dopants": {"Al": {"effective_coordination_number": 3.91, "oxygen_bond_angstrom": 1.768, "share_of_its_oxygens_on_Si": 0.38, "share_of_its_oxygens_on_Hf": 0.62}, "Ti": {"effective_coordination_number": 3.95, "oxygen_bond_angstrom": 1.837, "share_of_its_oxygens_on_Si": 0.14, "share_of_its_oxygens_on_Hf": 0.57}}, "Si_O_Si_bridges": 43, "oxygens_on_one_Si": 10, "O_O_bonds": 0}, "structure_from_the_learned_potentials": {"cell_angstrom": [10.5, 10.5, 28.0], "elements": "Si O O O O O O O O O Si O Si O O Si Si Si O O O O Si O O O O O Si O O Si O O O Si Si O O O O O O O O Si O Si O O Si Si Si O Si Si Si Si O O Si O O Si O O O Si O O Si O O O Hf Hf Hf O O Hf Hf O O O O Hf O O O Hf O O Hf O O O Hf O O Hf Hf Hf O Hf O O O O Hf O Hf O O O Hf Hf O O O O Hf O Hf O Hf O O O O Hf O O O O O O O Hf O O O O Hf Hf O Al O O Ti O Al O Ti O O", "tags": "10111111100010110000100100100100111111000100100010111111100011001100011121121111111122221112121212122121122122222111212221212212122211211121122211111111111", "positions_angstrom": [[6.1, 4.034, 12.005], [1.604, 3.578, 8.767], [8.861, 1.616, 9.908], [0.916, 2.288, 10.883], [6.701, 4.714, 13.355], [8.509, 9.519, 9.803], [7.308, 0.509, 11.673], [5.741, 4.888, 10.674], [5.118, 9.845, 10.967], [5.848, 6.997, 9.13], [1.526, 3.075, 7.234], [8.261, 9.441, 5.503], [8.243, 1.784, 11.401], [1.726, 1.472, 7.169], [9.741, 7.623, 11.649], [0.377, 6.669, 10.931], [8.939, 3.014, 6.149], [4.393, 4.19, 7.176], [9.164, 0.213, 7.626], [5.529, 4.785, 6.118], [3.09, 0.916, 10.19], [5.599, 0.946, 6.332], [9.341, 0.075, 6.008], [2.629, 2.158, 16.754], [7.541, 5.536, 7.687], [2.897, 3.779, 6.57], [2.512, 3.492, 14.089], [0.413, 10.182, 5.746], [8.28, 0.438, 8.946], [1.586, 6.891, 11.967], [4.138, 5.215, 8.409], [7.196, 8.347, 6.135], [0.28, 5.06, 10.588], [7.191, 8.346, 11.676], [0.742, 10.172, 10.391], [4.905, 9.853, 17.921], [1.404, 8.975, 9.51], [4.706, 3.358, 12.546], [1.435, 9.415, 7.986], [3.192, 10.084, 6.098], [8.231, 4.339, 5.446], [9.37, 1.822, 12.543], [5.116, 2.912, 7.872], [6.744, 0.899, 8.661], [8.387, 6.844, 9.846], [7.1, 5.345, 6.128], [7.702, 2.66, 7.173], [7.386, 6.855, 8.631], [2.936, 8.856, 10.034], [7.171, 6.848, 5.447], [1.316, 3.775, 10.366], [4.874, 5.862, 9.72], [1.671, 0.862, 11.055], [7.234, 3.031, 11.473], [3.982, 10.09, 9.86], [8.503, 8.195, 10.76], [6.399, 9.725, 11.946], [1.708, 10.411, 6.73], [7.702, 8.119, 7.665], [9.097, 1.572, 5.357], [3.264, 4.082, 12.828], [3.482, 5.716, 13.16], [4.488, 10.1, 8.327], [6.295, 1.896, 7.47], [0.722, 7.512, 9.573], [2.014, 0.444, 12.558], [5.653, 8.899, 6.153], [4.717, 10.113, 6.718], [10.487, 3.394, 6.66], [2.581, 4.124, 11.336], [3.182, 6.952, 12.095], [3.89, 6.642, 10.715], [4.625, 6.03, 22.642], [9.37, 7.78, 16.597], [7.124, 3.829, 15.064], [6.064, 9.533, 21.116], [2.321, 7.033, 14.837], [3.846, 6.326, 15.84], [6.053, 9.656, 19.035], [7.599, 0.781, 18.559], [10.187, 5.849, 16.361], [6.106, 9.772, 13.51], [3.892, 0.618, 18.232], [0.982, 6.077, 18.972], [2.183, 6.032, 22.591], [0.813, 2.532, 21.111], [9.876, 9.531, 22.642], [4.949, 0.782, 20.825], [6.377, 5.925, 19.054], [4.644, 2.422, 17.291], [0.195, 2.259, 15.092], [10.198, 7.782, 20.828], [5.726, 0.615, 14.863], [4.95, 7.78, 20.829], [3.961, 8.598, 17.659], [10.199, 4.282, 20.826], [5.032, 6.168, 17.403], [2.183, 2.532, 22.584], [6.381, 4.507, 16.861], [8.729, 4.28, 22.22], [6.066, 2.531, 21.121], [7.623, 4.264, 18.502], [9.876, 6.031, 22.642], [2.213, 7.749, 18.506], [1.313, 9.505, 19.047], [4.949, 4.28, 20.828], [2.225, 0.779, 20.629], [8.54, 2.468, 18.174], [0.814, 6.032, 21.116], [2.183, 9.535, 22.589], [3.477, 4.279, 22.217], [7.434, 2.534, 22.598], [7.477, 4.277, 20.635], [9.512, 10.085, 14.747], [2.157, 4.476, 18.522], [7.963, 7.691, 18.232], [7.477, 0.787, 20.636], [1.192, 4.43, 16.721], [7.476, 7.781, 20.634], [4.624, 9.53, 22.64], [3.477, 0.78, 22.214], [5.343, 2.565, 15.432], [6.063, 6.03, 21.118], [8.808, 4.628, 15.622], [3.478, 7.78, 22.218], [7.434, 9.535, 22.589], [8.593, 9.633, 18.355], [2.227, 4.283, 20.63], [0.684, 0.042, 16.85], [8.728, 7.781, 22.218], [9.877, 2.53, 22.639], [10.198, 0.781, 20.824], [3.498, 6.238, 18.74], [7.666, 1.861, 14.763], [4.624, 2.529, 22.643], [1.2, 2.617, 19.0], [5.94, 0.198, 16.853], [1.822, 0.852, 18.287], [7.434, 6.032, 22.591], [1.551, 8.973, 14.666], [1.39, 7.502, 16.681], [2.226, 7.781, 20.634], [0.814, 9.532, 21.114], [8.73, 0.781, 22.219], [3.408, 8.214, 13.105], [2.735, 9.853, 13.676], [8.872, 5.768, 18.155], [6.454, 7.589, 17.054], [9.441, 1.346, 14.304], [0.658, 6.066, 14.642], [1.657, 3.089, 15.559], [4.012, 4.146, 17.821], [0.094, 9.171, 15.911], [3.877, 0.178, 14.704], [6.052, 2.398, 18.862]]}, "structure_after_r2SCAN": {"cell_angstrom": [10.5, 10.5, 28.0], "elements": "Si O O O O O O O O O Si O Si O O Si Si Si O O O O Si O O O O O Si O O Si O O O Si Si O O O O O O O O Si O Si O O Si Si Si O Si Si Si Si O O Si O O Si O O O Si O O Si O O O Hf Hf Hf O O Hf Hf O O O O Hf O O O Hf O O Hf O O O Hf O O Hf Hf Hf O Hf O O O O Hf O Hf O O O Hf Hf O O O O Hf O Hf O Hf O O O O Hf O O O O O O O Hf O O O O Hf Hf O Al O O Ti O Al O Ti O O", "tags": "10111111100010110000100100100100111111000100100010111111100011001100011121121111111122221112121212122121122122222111212221212212122211211121122211111111111", "positions_angstrom": [[6.049, 4.047, 11.996], [1.604, 3.578, 8.767], [8.848, 1.635, 9.896], [0.892, 2.311, 10.868], [6.63, 4.783, 13.32], [8.502, 9.524, 9.804], [7.298, 0.526, 11.642], [5.694, 4.881, 10.658], [5.103, 9.865, 10.96], [5.848, 6.997, 9.13], [1.526, 3.075, 7.234], [8.261, 9.441, 5.503], [8.214, 1.811, 11.383], [1.726, 1.472, 7.169], [9.727, 7.642, 11.649], [0.36, 6.686, 10.929], [8.939, 3.014, 6.149], [4.393, 4.19, 7.176], [9.164, 0.213, 7.626], [5.529, 4.785, 6.118], [3.071, 0.938, 10.164], [5.599, 0.946, 6.332], [9.341, 0.075, 6.008], [2.492, 2.239, 16.723], [7.541, 5.536, 7.687], [2.897, 3.779, 6.57], [2.427, 3.555, 14.076], [0.413, 10.182, 5.746], [8.28, 0.438, 8.946], [1.572, 6.905, 11.96], [4.138, 5.215, 8.409], [7.196, 8.347, 6.135], [0.262, 5.079, 10.574], [7.178, 8.378, 11.704], [0.721, 10.198, 10.375], [4.753, 9.958, 17.901], [1.387, 8.993, 9.512], [4.66, 3.362, 12.554], [1.435, 9.415, 7.986], [3.192, 10.084, 6.098], [8.231, 4.339, 5.446], [9.342, 1.867, 12.525], [5.116, 2.912, 7.872], [6.744, 0.899, 8.661], [8.365, 6.856, 9.862], [7.1, 5.345, 6.128], [7.702, 2.66, 7.173], [7.386, 6.855, 8.631], [2.916, 8.88, 10.045], [7.171, 6.848, 5.447], [1.297, 3.794, 10.358], [4.855, 5.88, 9.716], [1.653, 0.89, 11.03], [7.193, 3.048, 11.476], [3.966, 10.108, 9.855], [8.479, 8.211, 10.774], [6.377, 9.762, 11.949], [1.708, 10.411, 6.73], [7.702, 8.119, 7.665], [9.097, 1.572, 5.357], [3.222, 4.113, 12.823], [3.462, 5.74, 13.146], [4.488, 10.1, 8.327], [6.295, 1.896, 7.47], [0.707, 7.532, 9.575], [1.996, 0.484, 12.532], [5.653, 8.899, 6.153], [4.717, 10.113, 6.718], [10.487, 3.394, 6.66], [2.559, 4.147, 11.325], [3.169, 6.982, 12.094], [3.875, 6.673, 10.708], [4.473, 6.138, 22.631], [9.264, 7.882, 16.594], [7.018, 3.931, 15.049], [5.912, 9.641, 21.105], [2.203, 7.101, 14.816], [3.724, 6.401, 15.822], [5.876, 9.774, 19.034], [7.432, 0.876, 18.549], [10.063, 5.946, 16.343], [6.056, 9.87, 13.504], [3.737, 0.714, 18.223], [0.835, 6.186, 18.948], [2.032, 6.14, 22.58], [0.662, 2.64, 21.099], [9.724, 9.64, 22.631], [4.797, 0.891, 20.813], [6.239, 6.04, 19.038], [4.487, 2.508, 17.274], [0.074, 2.36, 15.091], [10.046, 7.89, 20.817], [5.634, 0.714, 14.85], [4.798, 7.889, 20.818], [3.813, 8.701, 17.641], [10.048, 4.391, 20.815], [4.902, 6.258, 17.386], [2.032, 2.64, 22.573], [6.263, 4.638, 16.831], [8.578, 4.388, 22.208], [5.915, 2.64, 21.11], [7.466, 4.354, 18.492], [9.724, 6.139, 22.631], [2.067, 7.855, 18.49], [1.168, 9.61, 19.037], [4.798, 4.389, 20.817], [2.073, 0.888, 20.618], [8.378, 2.561, 18.145], [0.663, 6.141, 21.105], [2.032, 9.644, 22.578], [3.326, 4.387, 22.205], [7.283, 2.642, 22.587], [7.326, 4.385, 20.624], [9.402, 10.163, 14.719], [2.022, 4.586, 18.514], [7.825, 7.77, 18.218], [7.325, 0.895, 20.624], [1.074, 4.527, 16.698], [7.324, 7.89, 20.623], [4.473, 9.639, 22.629], [3.326, 0.888, 22.203], [5.244, 2.651, 15.441], [5.912, 6.138, 21.107], [8.694, 4.733, 15.574], [3.327, 7.888, 22.206], [7.282, 9.643, 22.578], [8.417, 9.73, 18.35], [2.076, 4.391, 20.619], [0.563, 0.111, 16.824], [8.577, 7.889, 22.207], [9.726, 2.638, 22.628], [10.046, 0.889, 20.813], [3.35, 6.337, 18.709], [7.569, 1.968, 14.732], [4.473, 2.637, 22.632], [1.059, 2.721, 18.981], [5.796, 0.293, 16.844], [1.672, 0.954, 18.275], [7.283, 6.141, 22.58], [1.471, 9.048, 14.637], [1.278, 7.582, 16.65], [2.075, 7.889, 20.623], [0.662, 9.64, 21.103], [8.578, 0.889, 22.208], [3.358, 8.257, 13.099], [2.684, 9.895, 13.662], [8.725, 5.844, 18.121], [6.329, 7.696, 17.038], [9.335, 1.43, 14.295], [0.534, 6.149, 14.615], [1.537, 3.189, 15.537], [3.876, 4.232, 17.817], [-0.008, 9.248, 15.873], [3.802, 0.235, 14.701], [5.901, 2.518, 18.85]]}, "run_times": ["melt and quench of 2 cells with the learned potential PET-MAD, 64 runs (155 atoms): 1,878 to 4,129 s each on 4 vCPUs (AMD EPYC, Intel Xeon).", "r²SCAN relaxation, 128 runs (155 atoms): 105 to 705 s each on 16 vCPUs (AMD EPYC, Intel Xeon).", "HSE06 single point, 4 runs (155 atoms): 358 to 824 s each on 16 vCPUs (AMD EPYC, Intel Xeon)."]}